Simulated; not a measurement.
{"series": "on α-cristobalite SiO₂(101) with 4.9 single silanols per nm²: first SiMe₂(NMe₂)₂ binds at O–H and loses NMe₂ as HNMe₂; and in this step an H atom takes the grafted group's L, as HL", "what_changes": "which ligand L reacts", "about": "These values are gathered from the members' own records, and the series may have further members that aren't given here. A pair of members is compared in the methods that have both. The methods disagree on it if two put it in opposite orders, each by more than any stated margin, and it's otherwise too close to tell if one is within that margin. Signs are counted likewise. A percentage is null where the mean size is within the margin. Agreement between methods doesn't show that they're right.", "quantities": [{"quantity": "the adsorption energy, in eV", "methods_and_checks": ["Plane-wave PAW DFT on slabs in the DFT code, with no zero-point terms. A learned potential proposed the structures, r²SCAN+rVV10 converged them, and any other method is a single point on those. This sort of step hasn't been checked against measurements. Where 17 of our saddles' energies from the gas were set against experiments, mostly for small molecules on silicon and metals, r²SCAN+rVV10 was off by 0.38 eV on average (70% of their mean size), and too low in 16. On the same structures the error was 0.30 eV (55%) in rev-vdW-DF2, 0.28 eV (51%) in RPBE. RPBE has no dispersion term, so can put a state that dispersion binds, as it does a large adsorbed molecule, far too high. The methods' agreement is therefore also counted without it. A value “on a cluster” is a hybrid's on the slab, corrected to the named method on a cluster that is cut from it, and so isn't independent of that hybrid's."], "members": [{"member": "Me", "r²SCAN+rVV10": -0.05, "CCSD(T) on a cluster": 0.02, "HSE06-D3(BJ)": -0.02, "rev-vdW-DF2": -0.05, "RPBE": 0.05, "ωB97M-V": 0.05}, {"member": "NMe₂", "note": "Its own record lists a doubt. Its radical was aimed by rule.", "r²SCAN+rVV10": -0.1, "CCSD(T) on a cluster": -0.03, "HSE06-D3(BJ)": -0.04, "rev-vdW-DF2": -0.09, "RPBE": 0.1, "ωB97M-V on a cluster": 0.0}], "agreement": {"margin": 0.03, "all methods but CCSD(T) on a cluster and RPBE and ωB97M-V on a cluster": {"on_each_member's_sign": {"agree": 1, "disagree": 1}, "on_each_pair's_order": {"agree": 0, "disagree": 0, "too_close_to_tell": 1}}, "all methods": {"on_each_member's_sign": {"agree": 0, "disagree": 2}, "on_each_pair's_order": {"agree": 0, "disagree": 1}}, "HSE06-D3(BJ) against r²SCAN+rVV10": {"on_each_member's_sign": {"agree": 1, "disagree": 0, "too_close_to_tell": 1}, "on_each_pair's_order": {"agree": 0, "disagree": 0, "too_close_to_tell": 1}, "mean_difference": 0.045, "mean_absolute_difference_as_percent_of_the_mean_size": 60.0, "mean_absolute_difference_in_changes_between_members_as_percent_of_their_mean_size": 60.0}, "rev-vdW-DF2 against r²SCAN+rVV10": {"on_each_member's_sign": {"agree": 2, "disagree": 0}, "on_each_pair's_order": {"agree": 1, "disagree": 0}, "mean_difference": 0.005, "mean_absolute_difference_as_percent_of_the_mean_size": 6.7, "mean_absolute_difference_in_changes_between_members_as_percent_of_their_mean_size": 20.0}, "CCSD(T) on a cluster against r²SCAN+rVV10": {"on_each_member's_sign": {"agree": 0, "disagree": 0, "too_close_to_tell": 2}, "on_each_pair's_order": {"agree": 1, "disagree": 0}, "mean_difference": 0.07, "mean_absolute_difference_as_percent_of_the_mean_size": 93.3, "mean_absolute_difference_in_changes_between_members_as_percent_of_their_mean_size": 0.0}, "RPBE against r²SCAN+rVV10": {"on_each_member's_sign": {"agree": 0, "disagree": 2}, "on_each_pair's_order": {"agree": 0, "disagree": 1}, "mean_difference": 0.15, "mean_absolute_difference_as_percent_of_the_mean_size": 200.0, "mean_absolute_difference_in_changes_between_members_as_percent_of_their_mean_size": 200.0}}}, {"quantity": "the reaction energy, in eV", "methods_and_checks": ["Plane-wave PAW DFT on slabs in the DFT code, with no zero-point terms. A learned potential proposed the structures, r²SCAN+rVV10 converged them, and any other method is a single point on those. This sort of step hasn't been checked against measurements. Where 17 of our saddles' energies from the gas were set against experiments, mostly for small molecules on silicon and metals, r²SCAN+rVV10 was off by 0.38 eV on average (70% of their mean size), and too low in 16. On the same structures the error was 0.30 eV (55%) in rev-vdW-DF2, 0.28 eV (51%) in RPBE. RPBE has no dispersion term, so can put a state that dispersion binds, as it does a large adsorbed molecule, far too high. The methods' agreement is therefore also counted without it. A value “on a cluster” is a hybrid's on the slab, corrected to the named method on a cluster that is cut from it, and so isn't independent of that hybrid's."], "members": [{"member": "Me", "r²SCAN+rVV10": -0.65, "CCSD(T) on a cluster": -0.55, "HSE06-D3(BJ)": -0.57, "rev-vdW-DF2": -0.78, "RPBE": -0.94, "ωB97M-V": -0.48}, {"member": "NMe₂", "note": "Its own record lists a doubt. Its radical was aimed by rule.", "r²SCAN+rVV10": 0.36, "CCSD(T) on a cluster": 0.49, "HSE06-D3(BJ)": 0.36, "rev-vdW-DF2": 0.22, "RPBE": -0.43, "ωB97M-V on a cluster": 0.54}], "agreement": {"margin": 0.03, "all methods but CCSD(T) on a cluster and RPBE and ωB97M-V on a cluster": {"on_each_member's_sign": {"agree": 2, "disagree": 0}, "on_each_pair's_order": {"agree": 1, "disagree": 0}}, "all methods": {"on_each_member's_sign": {"agree": 1, "disagree": 1}, "on_each_pair's_order": {"agree": 1, "disagree": 0}}, "HSE06-D3(BJ) against r²SCAN+rVV10": {"on_each_member's_sign": {"agree": 2, "disagree": 0}, "on_each_pair's_order": {"agree": 1, "disagree": 0}, "mean_difference": 0.04, "mean_absolute_difference_as_percent_of_the_mean_size": 7.9, "mean_absolute_difference_in_changes_between_members_as_percent_of_their_mean_size": 7.9}, "rev-vdW-DF2 against r²SCAN+rVV10": {"on_each_member's_sign": {"agree": 2, "disagree": 0}, "on_each_pair's_order": {"agree": 1, "disagree": 0}, "mean_difference": -0.135, "mean_absolute_difference_as_percent_of_the_mean_size": 26.7, "mean_absolute_difference_in_changes_between_members_as_percent_of_their_mean_size": 1.0}, "CCSD(T) on a cluster against r²SCAN+rVV10": {"on_each_member's_sign": {"agree": 2, "disagree": 0}, "on_each_pair's_order": {"agree": 1, "disagree": 0}, "mean_difference": 0.115, "mean_absolute_difference_as_percent_of_the_mean_size": 22.8, "mean_absolute_difference_in_changes_between_members_as_percent_of_their_mean_size": 3.0}, "RPBE against r²SCAN+rVV10": {"on_each_member's_sign": {"agree": 1, "disagree": 1}, "on_each_pair's_order": {"agree": 1, "disagree": 0}, "mean_difference": -0.54, "mean_absolute_difference_as_percent_of_the_mean_size": 106.9, "mean_absolute_difference_in_changes_between_members_as_percent_of_their_mean_size": 49.5}}}]}